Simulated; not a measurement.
{"formula": "MgSnF4", "space_group": "C2/c", "property": "band gap", "method": {"name": "HSE06, without phonons or spin–orbit coupling, but for the values that name the coupling", "program": "dft"}, "notes": ["HSE06's band edges were sought on its k-mesh, at points where the ground state's bands lie at or near their edges, and where its own levels pointed to a narrower gap. So a place that symmetry doesn't fix is usually taken from those bands, and is only rough.", "The change that spin–orbit coupling makes to the gap is from HSE06 made self-consistent with it.", "Coordinates of k are in the reciprocal axes of the conventional cell."], "caution": "The crystal's structure or ground state is in some doubt; see the notes after the results.", "values": {"band_gap_eV": 4.56, "gap_type": "indirect, but nearly direct", "valence_top_at": "near k = (0.5, 0, 0.12)", "conduction_bottom_at": "zone-boundary point k = (1, 0, 0)", "least_direct_gap_eV": 4.58, "least_direct_gap_at": "zone-boundary point k = (1, 0, 0)", "band_gap_with_spin_orbit_eV": 4.52, "least_direct_gap_with_spin_orbit_eV": 4.54}, "structure": {"cell": {"a": 11.641, "b": 5.588, "c": 5.428, "beta": 109.65}, "sites": [["Mg", "4e", 0, 0.1736, 0.25], ["Sn", "4c", 0.25, 0.25, 0], ["F", "8f", 0.1007, 0.0724, 0.6237], ["F", "8f", 0.1268, 0.399, 0.2451]], "relaxed_in": "r²SCAN", "starting_structure": "a calculated one from the Alexandria database"}, "ground_state": {"method": "r²SCAN", "program": "dft", "energy_above_hull_meV_per_atom": 133, "band_gap_eV": 3.77, "band_gap_with_spin_orbit_eV": 3.73, "magnetic_order": "none"}, "notes_on_the_results": {"notes": ["At their nearest, the two edges' k-points lie 0.27 Å⁻¹ apart.", "The remaining notes are on the crystal's structure and ground state.", "Another structure of this formula, one from Alexandria in space group P-1, lies 105 meV per atom below the crystal."], "on_the_method": {"known_error": "In our tests on ten ionic halides to which it gave 4 to 6 eV, HSE06 was 1.1 to 2.6 eV narrower than the measured band gap."}}, "run_times": {"this_property": ["HSE06 single point with band energies, 2 runs (12 atoms): 8 s (24 k-points, bands at 1 k-point) and 10 s (32 k-points, bands at 3 k-points) on 16 vCPUs (AMD EPYC).", "HSE06+SOC single point with band energies (12 atoms, 24 k-points, bands at 1 k-point): 32 s on 16 vCPUs (AMD EPYC).", "Together these used 13 vCPU-minutes."]}}